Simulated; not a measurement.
{"formula": "ScIn3", "space_group": "Pm-3m", "property": "phonon-limited electrical resistivity", "method": {"name": "Harmonic phonons and their coupling to the electrons by linear response in r²SCAN, without spin–orbit coupling, and then the Boltzmann equation, whose result our own script scales to the converged plasma energy", "program": "dft", "known_error": "In our tests it gave 0.35 to 1.6 times the measured resistivities of 37 compounds, and typically 0.85 times."}, "notes": ["The mesh of phonons stands for a supercell 13 Å wide. The electrons' smearing of 0.4 eV, with which the phonons were calculated, can hide a weak charge-density wave. For the sums over the Fermi surface, the phonons and their coupling were interpolated onto a much denser mesh.", "The wire is a square one along an edge of the cubic cell, whose walls scatter every electron diffusely. Wires in other directions may differ: in our two tests on cubic metals, they gave up to 7% more in NiAl, and about twice as much in ReO₃.", "In our tests on 20 superconductors, λ in r²SCAN was typically 1.5 times the value inferred from experiment."], "caution": "Some of these results are doubtful; see the notes after them.", "values": {"resistivity_300K_microohm_cm": 15, "resistivity_rise_300K_percent_per_K": 0.35, "resistivity_77K_microohm_cm": 2.8, "resistivity_of_8nm_wire_along_best_of_three_axes_300K_microohm_cm": 31, "current_weighted_mean_free_path_300K_nm": 8.4, "drude_lifetime_300K_fs": 8.2, "electronic_thermal_conductivity_by_wiedemann_franz_300K_W_per_m_K": 48, "plasma_energy_eV": 6.3, "root_mean_square_fermi_speed_1e6_m_per_s": 0.79, "states_of_both_spins_at_fermi_level_per_eV_per_atom": 0.55, "electron_phonon_coupling_lambda": 0.56, "transport_electron_phonon_coupling": 0.55, "phonon_energy_below_which_half_of_the_transport_coupling_lies_meV": 13, "phonon_energy_below_which_half_of_the_resistivity_at_77K_lies_meV": 12}, "structure": {"cell": {"a": 4.491}, "sites": [["Sc", "1a", 0, 0, 0], ["In", "3c", 0, 0.5, 0.5]], "relaxed_in": "r²SCAN", "starting_structure": "a measured one from the Crystallography Open Database"}, "ground_state": {"method": "r²SCAN", "program": "dft", "energy_above_hull_meV_per_atom": 0, "magnetic_order": "none"}, "notes_on_the_results": {"notes": ["The density of states is averaged over much less than 0.1 eV, and a mean over that range differs from it.", "In μΩ cm, the resistivity is 1207 times the transport coupling, λ_tr, over the square of the plasma energy in eV, times 0.97 for how fully 300 K excites the phonons, and times 0.91 for the rest: the current favours the states that scatter least, and the bands change within kT of the Fermi level. The rise with temperature and the value at 77 K are by Ziman's formula, which at 77 K lay 10 to 80% above the full Boltzmann equation in our tests.", "The mean free path isn't scaled to the converged plasma energy, and its convergence with the mesh for the Fermi surface wasn't checked. With an eighth of the points on the mesh for the Fermi surface, the resistivity comes out within 1%, and the wire's differs by under 1%. The density of states on the mesh for the Fermi surface is 4% above the converged one, so λ is probably about as much too high. The figure that is given for the states at the Fermi level is the converged one, and not the mesh's. The phonons' own mesh wasn't refined. The phonons were calculated directly at none of the wavevectors that would double the primitive cell, so an instability there could be missed."]}, "run_times": {"this_property": ["r²SCAN single point (4 atoms, 5×5×5 k-mesh): 4 s on 4 vCPUs (Intel Xeon 6975P-C).", "r²SCAN relaxation (4 atoms, 500 k-points, 2 steps): 4 s on 4 vCPUs (AMD EPYC).", "r²SCAN relaxation (4 atoms, 2,916 k-points, 2 steps): 5 s on 16 vCPUs (Intel Xeon).", "r²SCAN DFPT electron–phonon coupling with its ground state, Boltzmann resistivity and Eliashberg equations (4 atoms, 9×9×9 k-mesh, 3×3×3 q-mesh, 22×22×22 fine k- and q-mesh): 3.3 min on 16 vCPUs (AMD EPYC).", "Together these used 54 vCPU-minutes."]}}